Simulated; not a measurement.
{"formula": "BaSr3Zr4O12", "space_group": "Pm", "property": "large polarons", "method": {"name": "r²SCAN, by Fröhlich's model and Feynman's solution of it, from the band masses, the Born charges and the vibrations at Γ", "program": "dft", "known_error": "In our tests on six simple semiconductors and halides, the electrons' coupling lay within 20% of the value that follows from measurements in five (listed by Devreese, arXiv:cond-mat/0004497) and was half of it in CuCl (whose measured phonon we took from memory), and holes, edges of d or f bands and compounds of Pb, Bi or Po weren't tested."}, "notes": ["Masses are in electron masses, at the polar phonons' energy from each band edge, and α is the Fröhlich coupling. The model leaves out short-range forces, which can trap a carrier whatever its α.", "The remaining notes are on the crystal's structure and ground state.", "The gap in r²SCAN is typically 20 to 30% too narrow, by our tests."], "values": {"electron_frohlich_coupling": 2.53, "electron_polaron_binding_meV": 188, "electron_polaron_mass_m_e": 1.2, "hole_frohlich_coupling": null, "hole_polaron_binding_meV": null, "hole_polaron_mass_m_e": null, "mean_longitudinal_polar_phonon_meV": 72}, "structure": {"cell": {"a": 5.845, "b": 8.259, "c": 5.862, "beta": 90.18}, "sites": [["Ba", "1a", 0.0002, 0, 0.0014], ["Sr", "1a", 0.4896, 0, 0.4873], ["Sr", "1b", 0.4981, 0.5, 0.5337], ["Sr", "1b", 0.9905, 0.5, 0.0411], ["Zr", "2c", 0.4952, 0.2531, 0.0117], ["Zr", "2c", 0.9963, 0.2524, 0.5154], ["O", "1a", 0.5437, 0, 0.0366], ["O", "1a", 0.9279, 0, 0.5099], ["O", "1b", 0.064, 0.5, 0.5087], ["O", "1b", 0.4231, 0.5, 0.9853], ["O", "2c", 0.2226, 0.2294, 0.2386], ["O", "2c", 0.2803, 0.2126, 0.7285], ["O", "2c", 0.7212, 0.2909, 0.2878], ["O", "2c", 0.7764, 0.2862, 0.7926]], "relaxed_in": "r²SCAN", "starting_structure": "a calculated one from the Materials Project"}, "ground_state": {"method": "r²SCAN", "program": "dft", "energy_above_hull_meV_per_atom": 9, "magnetic_order": "none"}, "notes_on_the_results": {"notes": ["ε∞ is 4.31 and ε₀ is 39.6, and 1/ε∞ − 1/ε₀, as a mean over directions, is 0.207. The longitudinal polar modes that screen most lie between 49 and 90 meV.", "Electrons: the conductivity mass is 0.69, and α uses ⟨√m⟩² = 0.76. Summed over the polar modes, α is 2.53, and with a mean phonon of 72 meV the length √(ħ/2mω) is 8.3 Å. The polaron is bound by 188 meV, and its mass is 1.2. With the band's anisotropy, the coupling is taken to add to the polaron's mass as α = 2.81 would in a round band. By direction and band, the masses run from about 0.51 to 2.1 or more, so one mass stands for them only roughly.", "Holes: the conductivity mass is 3.7, and α uses ⟨√m⟩² = 4.5, over 2 bands. Summed over the polar modes, α is 6.13, and with a mean phonon of 72 meV the length √(ħ/2mω) is 3.4 Å. The polaron is bound by 496 meV, and its mass is 44. With the band's anisotropy, the coupling is taken to add to the polaron's mass as α = 6.76 would in a round band. The bands' mixing, which is left out, would make the polaron heavier. By direction and band, the masses run from about 2.6 to 21 or more, so one mass stands for them only roughly. The polaron's binding and mass are unsure, since so strongly coupled a carrier may well trap itself and hop, which a large polaron's model doesn't describe. None of these numbers for the holes counts as a value, since in r²SCAN another valley, or a flat stretch of the band, lies within 0.05 eV of their edge, and the model leaves that out."]}, "run_times": {"this_property": ["r²SCAN DFPT Γ-point phonons, permittivity and Born charges with their ground state (20 atoms, 36 k-points, further k-points of its own for the field's response): 72 s on 16 vCPUs (AMD EPYC).", "r²SCAN single point with band energies, 2 runs (20 atoms, 36 k-points, bands at 105 k-points): 22 to 26 s each on 16 vCPUs (AMD EPYC).", "r²SCAN single point with band energies, 2 runs (20 atoms, 36 k-points): 20 s (bands at 10 k-points) and 21 s (bands at 15 k-points) on 4 vCPUs (AMD EPYC).", "Together these used 35 vCPU-minutes."]}}